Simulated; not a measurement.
{"formula": "BiNiO3", "space_group": "P-1", "property": "surface energy and band edges", "of": {"face": "(1 0 0)", "terminations": ["1.5 O (out of 2 O), with O at 0.37 Å beneath it as cut", "0.5 O (out of 2 O), with O at 0.55 Å, O at 0.82 Å, O at 0.94 Å, Bi2Ni2 at 1.71 Å, O at 2.48 Å, O at 2.61 Å, O at 2.87 Å, 2 O at 3.45 Å and O at 3.84 Å beneath it as cut"]}, "method": {"name": "r²SCAN+U (U = 2.4 eV on Ni) on a slab", "program": "dft"}, "notes": ["The cut shares one plane's atoms unevenly between the two sides, and a face that ends in a whole plane can have very different values.", "The slab's two sides differ, so its energy and stress are their means, and any pair of numbers is in the order of the terminations.", "With a U, the d or f electrons at a face may have several states, and no other was sought.", "The slab is bare and stoichiometric. A learned potential (PET-OMat) chose its cut.", "The values leave out spin–orbit coupling.", "The remaining notes are on the crystal's structure and ground state.", "The measured crystal that matches it was made under high pressure, and may be only metastable at normal pressure.", "In our tests on oxides of divalent Mn or Ni, the gap in r²SCAN with a U was mostly too narrow, by up to 1.8 eV.", "r²SCAN+U can choose the wrong magnetic order, or give one to a crystal that really has none."], "caution": "Some of these results are doubtful; see the notes after them.", "structure": {"cell": {"a": 5.403, "b": 5.666, "c": 7.735, "alpha": 87.88, "beta": 90.05, "gamma": 88.28}, "sites": [["Bi", "2i", 0.0087, 0.445, 0.2311], ["Bi", "2i", 0.4891, 0.9406, 0.2774], ["Ni", "1a", 0, 0, 0], ["Ni", "1b", 0, 0, 0.5], ["Ni", "1e", 0.5, 0.5, 0], ["Ni", "1h", 0.5, 0.5, 0.5], ["O", "2i", 0.1434, 0.965, 0.7494], ["O", "2i", 0.1658, 0.6719, 0.0306], ["O", "2i", 0.2152, 0.7302, 0.4128], ["O", "2i", 0.3169, 0.1658, 0.086], ["O", "2i", 0.3281, 0.1874, 0.4566], ["O", "2i", 0.3933, 0.422, 0.7589]], "relaxed_in": "r²SCAN+U (U = 2.4 eV on Ni)", "starting_structure": "a measured one from the Crystallography Open Database", "slab": {"atoms": 120, "thickness_A": 16.2, "surface_cell": {"a": 7.74, "b": 11.33, "gamma": 92.1}}}, "values": {"mean_surface_energy_J_per_m2": null, "ionisation_energy_eV": null, "electron_affinity_eV": null}, "ground_state": {"method": "r²SCAN+U", "program": "dft", "energy_above_hull_meV_per_atom": 26, "magnetic_order": "ferrimagnetic"}, "notes_on_the_results": {"notes": ["As cut, the slab has an electric field inside, from a polar cut or from charge that passes between its sides, and it wasn't relaxed. Another termination of this face needn't have one. Such a field tilts a slab's levels, and makes its energy depend on its thickness. So its figures are unreliable, and none is given as a value.", "The cut breaks 9.1 Bi–O (2.08 to 2.55 Å) and 9.1 Ni–O (2.04 to 2.24 Å) bonds per nm², besides 2.3 Bi–O (2.79 Å) contacts, for the two new faces together.", "The remaining notes are on the crystal's structure and ground state.", "Its opposed Ni moments are equal, as in an antiferromagnet, and it counts as ferrimagnetic only because no symmetry relates their sites."], "on_the_method": {"known_error": "None applies, since it gives no value."}}, "run_times": {"this_property": ["The learned potential PET-OMat, first guess at the structure, which DFT may not use (20 atoms): 13 s on 4 vCPUs (AMD EPYC).", "The learned potential PET-OMat, screening and relaxations of candidate slabs, 6 runs: from 71 s (at most 96 atoms, 1 face) to 5.7 min (at most 96 atoms, 14 faces) on 16 vCPUs, summing to 15 min.", "r²SCAN+U single point, 17 runs (spin-polarised): from 37 s (20 atoms, 140 k-points) to 19 min (60 atoms, 30 k-points, cell with vacuum) on 16 vCPUs, summing to 98 min.", "r²SCAN+U single point, 11 runs (spin-polarised): from 3.6 min (20 atoms, 840 k-points) to 3.9 h (120 atoms, 35 k-points, cell with vacuum) on 32 vCPUs, summing to 10 h.", "r²SCAN+U relaxation in a fixed cell, 5 runs (spin-polarised, cell with vacuum): from 9.8 min (40 atoms, 20 k-points, 7 steps) to 71 min (80 atoms, 9 k-points, 21 steps) on 16 vCPUs (AMD EPYC), summing to 3.1 h.", "r²SCAN+U relaxation in a fixed cell, 3 runs (120 atoms, 9 k-points, spin-polarised, cell with vacuum): from 32 min (7 steps) to 58 min (13 steps) on 32 vCPUs (AMD EPYC), summing to 2.1 h.", "r²SCAN+U single point with band energies, 3 runs (spin-polarised): from 32 s (20 atoms, 32 k-points, bands at 1 k-point) to 21 min (60 atoms, 30 k-points, bands at 38 k-points, cell with vacuum) on 16 vCPUs, summing to 23 min.", "r²SCAN+U single point with band energies, 3 runs (120 atoms, 12 k-points, bands at 17 k-points, spin-polarised, cell with vacuum): 12 to 19 min each on 32 vCPUs, summing to 43 min.", "HSE06 single point with band energies (20 atoms, 32 k-points, bands at 4 k-points, spin-polarised): 5.0 min on 16 vCPUs (AMD EPYC).", "HSE06 single point (40 atoms, 9 k-points, spin-polarised, cell with vacuum): 32 min on 16 vCPUs (AMD EPYC).", "HSE06 single point (80 atoms, 6 k-points, spin-polarised, cell with vacuum): 3.6 h on 32 vCPUs (AMD EPYC).", "r²SCAN+U single point, with its SCF unconverged, 2 runs (spin-polarised, cell with vacuum): 40 min (120 atoms, 12 k-points) and 51 min (60 atoms, 70 k-points) on 32 vCPUs (AMD EPYC).", "r²SCAN+U single point, out of memory (60 atoms, 70 k-points, spin-polarised, cell with vacuum): 8 s on 32 vCPUs (AMD EPYC).", "HSE06 single point, unfinished, 2 runs (80 atoms, 6 k-points, spin-polarised, cell with vacuum): 5.0 h each on 32 vCPUs (AMD EPYC).", "Together these used 1001 vCPU-hours.", "These runs were for 7 cuts of its faces together."]}}